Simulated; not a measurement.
{"formula": "MoRh2Pt2", "space_group": "C2/m", "property": "Bader charges", "method": {"name": "r²SCAN, with Bader's analysis of the density", "program": "our DFT code", "known_error": "In our tests on over 100 crystals, our DFT code's and VASP's mean charges of an element differed by 0.01 e in the median, and by about 0.3 e at most, in perchlorates, where our DFT code's match a calculation with all the electrons."}, "notes": ["A Bader charge is not an oxidation state: in a salt it's usually smaller, and in an alloy it also counts how the atoms share the space.", "Our own script averages the atoms' charges, and gives any maximum of the density on a bond between two like atoms of a non-metal or metalloid to those atoms.", "Electrons between the atoms, as in an electride, count as an atom's unless the density has a maximum there.", "The values leave out spin–orbit coupling."], "values": {"mean_charges_e": {"Mo": 1.15, "Rh": -0.1, "Pt": -0.48}, "mean_basin_volumes_Å3": {"Mo": 12.3, "Rh": 14.1, "Pt": 16.3}}, "structure": {"cell": {"a": 8.659, "b": 3.863, "c": 6.134, "beta": 134.6}, "sites": [["Mo", "2a", 0, 0, 0], ["Rh", "4i", 0.3927, 0, 0.1871], ["Pt", "4i", 0.2032, 0, 0.6026]], "relaxed_in": "r²SCAN", "starting_structure": "a calculated one from the Alexandria database"}, "ground_state": {"method": "r²SCAN", "program": "our DFT code", "energy_above_hull_meV_per_atom": 51, "magnetic_order": "none"}, "run_times": {"this_property": ["Our DFT code, r²SCAN single point with Bader charges (5 atoms, 1,215 k-points): 21 s on 4 vCPUs (AMD EPYC)."]}}